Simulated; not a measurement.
{"formula": "TaO2", "space_group": "I4_1/a", "property": "spin–orbit splittings at the band edges", "method": {"name": "r²SCAN with spin–orbit coupling", "program": "dft", "known_error": "In our tests on 11 semiconductors with no atom heavier than tellurium, r²SCAN's split-off energies were typically 5% under the measured ones (in Carrier and Wei, arXiv:cond-mat/0403409), while its gaps are usually too narrow, and its spin splittings have had only one test against measurement (Sakano et al., arXiv:1205.3005)."}, "notes": ["The bands, and so the gap, were made self-consistent with spin–orbit coupling, with no atom moved.", "The crystal has an inversion, which with time reversal keeps every level twofold, so no band's spins are split.", "Coordinates of k are in the reciprocal axes of the conventional cell."], "caution": "The crystal's structure or ground state is in some doubt; see the notes after the results.", "structure": {"origin_choice": 2, "cell": {"a": 9.696, "c": 5.95}, "sites": [["Ta", "16f", 0.0107, 0.0064, 0.2749], ["O", "16f", 0.102, 0.4019, 0.0077], ["O", "16f", 0.1099, 0.3844, 0.4852]], "relaxed_in": "r²SCAN", "starting_structure": "a guess, made by putting other elements into another crystal's structure, and relaxing or resizing it with learned potentials"}, "values": {"r²SCAN_gap_without_the_coupling_eV": 0.43, "r²SCAN_gap_with_the_coupling_eV": 0.39, "valence_top_at": "near k = (0.01, 0.47, 0.5)", "conduction_bottom_at": "Γ", "valence_spin_splitting_meV": 0, "valence_spin_splitting_coefficient_α_eV_Å": 0, "conduction_spin_splitting_meV": 0, "conduction_spin_splitting_coefficient_α_eV_Å": 0}, "measured": ["Measured on TaO2 (P42/mnm): band gap 0.3 eV (film, spectroscopic ellipsometry)."], "ground_state": {"method": "r²SCAN", "program": "dft", "energy_above_hull_meV_per_atom": 40, "magnetic_order": "none"}, "notes_on_the_results": {"notes": ["Without the coupling, neither edge is a threefold level that lies clear of the other bands, so no split-off energy is given.", "The remaining notes are on the crystal's structure and ground state.", "In r²SCAN, a gap as narrow as this crystal's is often half the real one, or less."]}, "run_times": {"this_property": ["r²SCAN+SOC single point with band energies (24 atoms, 48 k-points, with a search for the band edges over many further k-points): 23 s on 16 vCPUs (AMD EPYC)."]}}